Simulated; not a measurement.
{"formula": "Ba3Al3P5", "space_group": "R-3c", "property": "dielectric response", "method": {"name": "r²SCAN perturbation theory for the field, and r²SCAN+rVV10 finite displacements for the vibrations, at 0 K", "program": "dft", "known_error": "In our tests against measurements, in r²SCAN, electronic permittivities of main-group and closed-shell compounds were typically 4% too high (65 crystals), and static ones under 20 were 4% off (85, mostly measured at room temperature)."}, "notes": ["The indices and the reflectance, at normal incidence, hold well below the gap and above the vibrations, and the polarisability is by Clausius and Mossotti's relation. A single permittivity is a mean over directions, and the single index and the reflectance follow from the mean electronic permittivity. The principal indices are listed lowest first, and the birefringence is their spread.", "Tensors have x along a and y in the plane of a and b, and a Born tensor is that of the atom at its site's listed position, with a row for each direction of the field. An element's sites are numbered in the structure's order.", "The listed frequencies are harmonic, at Γ and transverse, with each degenerate set given once. Stability away from Γ wasn't calculated.", "The remaining notes are on the crystal's structure and ground state.", "The gap in r²SCAN+rVV10 is typically 20 to 30% too narrow, by our tests."], "structure": {"cell": {"a": 14.593, "c": 29.032}, "sites": [["Ba", "6a", 0, 0, 0.25], ["Ba", "12c", 0, 0, 0.1006], ["Ba", "36f", 0.0231, 0.473, 0.3262], ["Al", "18e", 0.2704, 0, 0.25], ["Al", "36f", 0.0311, 0.4763, 0.0485], ["P", "18e", 0.6347, 0, 0.25], ["P", "36f", 0.0416, 0.2269, 0.9303], ["P", "36f", 0.0634, 0.2018, 0.3116]], "relaxed_in": "r²SCAN+rVV10", "starting_structure": "a measured one from the Crystallography Open Database"}, "values": {"static_permittivity": 15.5, "electronic_permittivity": 7.29, "ionic_permittivity": 8.23, "refractive_index": 2.7, "principal_refractive_indices": [2.69, 2.69, 2.717], "birefringence": 0.026, "reflectance_below_the_gap": 0.211, "electronic_polarisability_Å3_per_formula_unit": 48.1, "static_permittivity_tensor": [[15.5, 0, 0], [0, 15.5, 0], [0, 0, 15.6]], "electronic_permittivity_tensor": [[7.24, 0, 0], [0, 7.24, 0], [0, 0, 7.38]], "born_charges_e": [{"site": "Ba1", "mean": 2.67, "tensor": [[2.96, 0, 0], [0, 2.96, 0], [0, 0, 2.1]]}, {"site": "Ba2", "mean": 3.08, "tensor": [[3.66, 0.11, 0], [-0.11, 3.66, 0], [0, 0, 1.94]]}, {"site": "Ba3", "mean": 2.7, "tensor": [[2.02, -0.67, 0.01], [-0.51, 3.0, 0.49], [0.06, 0.38, 3.07]]}, {"site": "Al1", "mean": 1.85, "tensor": [[1.28, 0, 0], [0, 2.5, -0.62], [0, -0.86, 1.75]]}, {"site": "Al2", "mean": 2.15, "tensor": [[1.76, -0.65, -0.02], [-0.99, 2.22, -0.16], [0.13, -0.55, 2.46]]}, {"site": "P1", "mean": -2.9, "tensor": [[-2.54, 0, 0], [0, -3.12, 0.88], [0, 0.91, -3.04]]}, {"site": "P2", "mean": -2.94, "tensor": [[-3.04, 0.18, 0.57], [0.11, -3.04, -0.02], [0.54, -0.26, -2.75]]}, {"site": "P3", "mean": -2.85, "tensor": [[-2.61, -0.35, -0.41], [-0.29, -2.81, -0.09], [-0.18, -0.15, -3.14]]}], "infrared_active_frequencies_cm-1": [44, 50, 56, 58, 64, 68, 73, 76, 79, 84, 85, 97, 99, 112, 119, 125, 126, 133, 142, 144, 155, 166, 186, 186, 190, 199, 210, 215, 228, 239, 244, 262, 265, 268, 312, 324, 349, 356, 365, 366, 371, 377, 390, 404, 404, 409, 430, 447, 449], "permittivity_that_each_adds": [0.01, 0.45, 0.01, 0.02, 0.04, 0.15, 0.44, 0.02, 0.0, 0.04, 0.08, 0.23, 0.0, 1.49, 0.7, 0.09, 1.15, 0.78, 0.05, 0.02, 0.0, 0.0, 0.28, 0.03, 0.05, 0.06, 0.07, 0.03, 0.06, 0.07, 0.02, 0.02, 0.0, 0.13, 0.01, 0.06, 0.13, 0.01, 0.34, 0.28, 0.06, 0.01, 0.19, 0.17, 0.03, 0.11, 0.0, 0.21, 0.02], "other_optical_frequencies_cm-1": [44, 48, 50, 50, 51, 55, 61, 64, 66, 66, 72, 72, 77, 78, 82, 84, 86, 88, 93, 97, 105, 111, 124, 127, 130, 135, 136, 138, 147, 148, 152, 161, 165, 173, 177, 181, 195, 196, 196, 198, 199, 199, 200, 203, 209, 215, 223, 234, 235, 238, 241, 247, 270, 271, 274, 276, 300, 306, 308, 310, 319, 330, 342, 345, 354, 355, 366, 366, 385, 386, 402, 403, 414, 415, 419, 425, 428, 429, 431, 458, 465], "highest_polar_longitudinal_frequency_cm-1": 464}, "ground_state": {"method": "r²SCAN+rVV10", "program": "dft", "energy_above_hull_meV_per_atom": 0, "magnetic_order": "none"}, "notes_on_the_results": {"notes": ["Of the 8.23 that the ions add to the mean permittivity, 1.49 comes from the vibration at 112 cm⁻¹ (kinetic energy 41% P, 35% Ba and 24% Al), 1.15 from that at 126 cm⁻¹ (59% P, 28% Ba and 13% Al) and 0.78 from that at 133 cm⁻¹ (49% P, 30% Ba and 21% Al). The lowest vibration that adds 0.1 or more is at 50 cm⁻¹ (82% Ba and 13% P), and adds 0.45. The polar vibrations' mean frequency, weighted by what each adds and taken over inverse squares, is 110 cm⁻¹.", "The lowest optical vibration's kinetic energy is 94% Ba, and the highest one's 52% Al and 48% P.", "The structure's symmetry forbids piezoelectricity."]}, "run_times": {"this_property": ["r²SCAN+rVV10 finite-difference Γ-point phonons with their ground state (66 atoms, 16 k-points): 29 min on 16 vCPUs (Intel Xeon).", "r²SCAN DFPT permittivity and Born charges with their ground state (66 atoms, 16 k-points, further k-points of its own for the field's response): 3.8 min on 16 vCPUs (Intel Xeon).", "Together these used 8.8 vCPU-hours."]}}